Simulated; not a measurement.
{"formula": "Ba", "space_group": "Im-3m", "property": "relaxed structure and ground state", "method": {"name": "B3LYP", "program": "dft", "in_general": "The crystal is relaxed with density functional theory in a plane-wave PAW code, using B3LYP, a hybrid functional that was fitted to molecules, with a fifth of exact exchange, with spin. DFT starts from a learned potential's guess (PET-MAD or PET-OMat) where that lies near the starting structure, and from the starting structure too where the guess goes far. A few collinear magnetic orders are tried wherever a moment survives, and the relaxation keeps the starting symmetry unless such an order lowers it. All this is at 0 K, for perfectly ordered crystals, without zero-point energy, spin–orbit coupling, a Hubbard U or long-range dispersion forces. Here r²SCAN relaxes each crystal first and searches its magnetic orders. B3LYP then relaxes it again on a coarser k-mesh, and its energy is corrected to the usual mesh by the change that r²SCAN shows between the two. In HSE06, where we tested it, that leaves an error of about 2 meV per atom in an insulator, and up to 20 in a metal. Where both functionals give a crystal no moments and a gap of over 0.15 eV, and r²SCAN shows that the coarser mesh displaces its structure, that is corrected in the same way."}, "notes": ["B3LYP began from r²SCAN's result, and ran on a coarser k-mesh. Its energy is corrected to the usual mesh by the change that r²SCAN shows between the two, which in a metal leaves it uncertain by 5 to 20 meV per atom."], "structure": {"cell": {"a": 5.154}, "sites": [["Ba", "2a", 0, 0, 0]], "relaxed_in": "B3LYP", "starting_structure": "a measured one from the Crystallography Open Database", "before_relaxation": {"space_group": "Im-3m", "cell": {"a": 5.025}, "sites": [["Ba", "2a", 0, 0, 0]]}}, "values": {"volume_Å3_per_atom": 68.46, "density_g_per_cm3": 3.33, "formation_energy_eV_per_atom": 0.0, "band_gap_eV": 0.0, "magnetic_order": "none"}, "measured": ["Measured at 300 K: a = 5.025 Å (Wyckoff, Crystal Structures, volume 1, 1963; COD 9008529). The relaxed volume is 7.9% larger."], "notes_on_the_results": {"notes": ["Relaxed Ba: space group Im-3m, 1 atom in the primitive cell, 68.46 Å³ per atom, 3.33 g/cm³", "Neighbours: Ba has 14 Ba (8 at 4.46 and 6 at 5.15 Å).", "Formation energy: 0.000 eV per atom, from bcc Ba (space group Im-3m).", "Magnetism: no moments.", "r²SCAN had relaxed the crystal to 65.05 Å³ per atom.", "Band gap (B3LYP): none, so it is a metal."]}, "run_times": {"this_calculation": ["r²SCAN single point, 3 runs (1 atom): from 1 s (9×9×9 k-mesh) to 3 s (6×6×6 k-mesh, spin-polarised) on 4 vCPUs, summing to 6 s.", "r²SCAN relaxation, 2 runs (1 atom): 9 s (15×15×15 k-mesh, 4 steps) and 10 s (12×12×12 k-mesh, 6 steps) on 4 vCPUs (Intel Xeon).", "B3LYP relaxation (1 atom, 9×9×9 k-mesh, 5 steps): 61 s on 16 vCPUs (AMD EPYC).", "Together these used 18 vCPU-minutes."]}}